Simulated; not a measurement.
{"formula": "Hf3ZrAu2", "space_group": "P4mm", "property": "plasma frequency and Fermi velocity", "method": {"name": "r²SCAN", "program": "The DFT code and BoltzTraP2 26.3.1", "known_error": "In our tests on 28 metals, its plasma frequencies missed the measured ones by 13% in the median and were mostly too high, most of all in the magnets Fe and FeSn, at 1.7 and 2.6 times the measured."}, "notes": ["BoltzTraP2 interpolated the bands from 408 irreducible k-points. The sums over the Fermi surface are at 300 K, without spin–orbit coupling. The plasma frequency is Drude's, unscreened. All electrons are taken to have one mean free path λ, which isn't calculated. Correlations that make electrons heavier are left out."], "values": {"plasma_frequency_eV": 3.64, "rms_fermi_velocity_1e5_m_per_s": 5.55, "resistivity_times_mean_free_path_1e-16_ohm_m2": 22.1, "lowest_plasma_frequency_eV": 3.05, "highest_plasma_frequency_eV": 3.91, "resistivity_times_mean_free_path_along_best_axis_1e-16_ohm_m2": 19.1, "resistivity_times_mean_free_path_along_worst_axis_1e-16_ohm_m2": 32.3}, "structure": {"cell": {"a": 3.244, "c": 11.699}, "sites": [["Hf", "1a", 0, 0, 0], ["Hf", "1a", 0, 0, 0.3208], ["Hf", "1b", 0.5, 0.5, 0.4958], ["Zr", "1b", 0.5, 0.5, 0.8207], ["Au", "1a", 0, 0, 0.6504], ["Au", "1b", 0.5, 0.5, 0.1587]], "relaxed_in": "r²SCAN", "starting_structure": "a calculated one from the Open Quantum Materials Database"}, "ground_state": {"method": "r²SCAN", "program": "dft", "energy_above_hull_meV_per_atom": 1, "magnetic_order": "none"}, "notes_on_the_results": {"notes": ["The plasma frequency is 3.91 eV in the ab plane and 3.05 along c, with a root mean square of 3.64. On their own k-mesh, these sums have 0.34 states per eV and atom at the Fermi level.", "The resistivity times λ is 19.1 × 10⁻¹⁶ Ω m² in the ab plane and 32.3 along c, with a harmonic mean of 22.1."]}, "run_times": {"this_property": ["r²SCAN single point with band energies, 2 runs (6 atoms, 392 k-points): 27 s (bands at 72 k-points) and 33 s (bands at 164 k-points) on 4 vCPUs (AMD EPYC).", "r²SCAN single point with band energies, 3 runs (6 atoms, 392 k-points): from 17 s to 19 s (both of those: bands at 320 k-points) on 16 vCPUs (AMD EPYC), summing to 53 s.", "BoltzTraP2, band interpolation and Boltzmann transport, 3 runs (6 atoms, 5 bands): from 4 s (72 irreducible k-points) to 5 s (408 irreducible k-points) on 4 vCPUs (AMD EPYC), summing to 14 s.", "Together these used 19 vCPU-minutes."]}}